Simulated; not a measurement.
{"formula": "CsTlPuO4", "space_group": "Imma", "property": "magnetic ordering temperature, exchange couplings and magnons", "method": {"name": "r²SCAN+U (U = 1 eV on Pu) fit to collinear orders' energies, with a classical Monte Carlo", "program": "The DFT code and UppASD 6.0.2", "known_error": "Our tests had too few crystals with such spins to give its error."}, "notes": ["These values belong to the calculated collinear order, which may well not be the real one, and another order would have others.", "The couplings are from the energies of collinear orders, with the relaxed crystal held. 12 runs were made, in cells of up to 28 atoms. The k-meshes have 15 to 32 points. The order's distortion, which is averaged out of the structure, is left out of these runs too. It lowers the calculated order, so the model can understate that order's stability and its ordering temperature.", "The Curie–Weiss temperature is much rougher than an ordering temperature, and can have the wrong sign where couplings compete.", "With the same couplings, quantum spins S would have mean-field and Curie–Weiss temperatures (S + 1)/S times as large as these classical ones.", "With a U the couplings and magnons may still be too strong. Classical spins order too low, which can hide that in the temperature.", "The remaining notes are on the crystal's structure and ground state.", "With spin–orbit coupling a gap in r²SCAN+U is usually too narrow, so it needn't be nearer the real one than the gap without.", "r²SCAN+U can choose the wrong magnetic order, or give one to a crystal that really has none."], "caution": "Some of these results are doubtful; see the notes after them.", "values": {"neel_temperature_K": null}, "structure": {"cell": {"a": 6.932, "b": 7.499, "c": 11.585}, "sites": [["Cs", "4e", 0, 0.25, 0.6218], ["Tl", "4a", 0, 0, 0], ["Pu", "4c", 0.25, 0.25, 0.25], ["O", "8h", 0, 0.069, 0.2355], ["O", "8i", 0.2333, 0.25, 0.4109]], "relaxed_in": "r²SCAN+U (U = 1 eV on Pu)", "starting_structure": "a calculated one from the Alexandria database"}, "ground_state": {"method": "r²SCAN+U", "program": "dft", "energy_above_hull_meV_per_atom": 116, "magnetic_order": "antiferromagnetic", "kind_of_order_is_decided_in_this_method": false}, "notes_on_the_results": {"notes": ["Because of the f moments of Pu, none of the figures below is given as a value.", "They are fitted to E = −Σ J e·e over pairs of unit vectors, so a positive J favours parallel spins. There are 4 couplings, out to 7.5 Å, which take in those of longer bonds. Of the couplings, 2 are too small to tell from none, and taken as none. The fit misses the energies by 0.16 meV per spin, where those energies span 35 meV per spin. The spins are Pu 2.0 μB, by the orders' net moments. Spin–orbit coupling is left out, and the functional describes the f moments of Pu badly, so what follows may be far from the truth.", "The chief couplings in meV, each with the first atom's number of such neighbours: Pu–Pu +17.3 (2 at 3.47 Å), +1.3 (2 at 6.93 Å).", "All of one atom's couplings add up to: Pu +37.1 meV.", "In the model this order is stable against every small turn, so no spiral, canting or other order lies lower.", "In a classical Monte Carlo (UppASD) it orders at 4.0 K, against 144 K in mean field. Its couplings of over a twentieth of the strongest join the spins only into chains. The Monte Carlo's figure then rests on what little holds the order together, and on the shape of the sample that was simulated, so it isn't given as a value. Whether and where the real crystal orders would also depend on quantum fluctuations and on the anisotropy, which is left out. The Curie–Weiss temperature is +144 K for these classical spins.", "Magnons, by UppASD's linear spin-wave theory without anisotropy: their band is 69 meV wide, and a softer mode lies below the long waves, so no speed is given for them.", "The remaining notes are on the crystal's structure and ground state.", "The ground state's moments on plutonium are the spins alone, without the orbital moments that spin–orbit coupling brings. The real moments on plutonium, and their order, may be quite different, or they may vanish.", "The magnetic order is undecided, since the lowest states are too close to rank with confidence.", "An order of the f orbitals strains the crystal by up to 0.3% and shifts atoms by up to 0.01 Å, which is averaged out in the structure that is given."]}, "run_times": {"this_property": ["r²SCAN+U single point, 5 runs (spin-polarised): from 33 s (14 atoms, 32 k-points) to 4.0 min (28 atoms, 18 k-points) on 4 vCPUs, summing to 8.8 min.", "r²SCAN+U single point, 7 runs (28 atoms, spin-polarised): from 25 s (25 k-points) to 2.0 min (18 k-points) on 16 vCPUs, summing to 7.5 min.", "UppASD, classical Heisenberg Monte Carlo temperature scan with the model's ground state and spin waves (4 spins and 8 couplings per cell, supercells of some thousands of spins): 14 s on 16 vCPUs (AMD EPYC).", "Together these used 2.7 vCPU-hours."]}}